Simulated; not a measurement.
{"fragment": "CCCC", "formula": "C4", "face": "tetragonal WSi₂(112)", "about": "Part of a survey of atoms and small clusters of C, B, Si and P, some with N or O, which a precursor or co-reactant might leave in the thermal atomic layer deposition of WSi2 on itself. The slab was cut from the crystal at rev-vdW-DF2's lattice (a = 3.226, c = 7.858 Å), and is 8.4 Å thick, with its lowest 57% of atoms held and Si outermost. In rev-vdW-DF2 it had the lowest surface energy of 19 endings of 9 low-index faces that aren't polar, each in its smallest cell, at chemical potentials midway between those of the film's equilibria with its two neighbouring solids. In rev-vdW-DF2's tests of this slab with Cl, CO and an adatom, a finer k-mesh than the energies' moved an energy of adsorption by up to 0.005 eV (0.3%), a wider cell (where the site was the same) by 0.04 eV (2.4%), and more held layers by 0.09 eV (5.5%), where the percentages are of those energies' mean size. Its outer atoms shift off their symmetric places, in patterns that lie within 0.02 eV a cell of one another. The film is taken to be this form of the crystal, though it may grow in another, or be amorphous.", "method": "Plane-wave PAW DFT. rev-vdW-DF2 made the structures and vibrations, from starts that learned potentials proposed, and r²SCAN+rVV10, optB88-vdW and RPBE are single points on those structures. optB88-vdW is close kin to rev-vdW-DF2, so their agreement shows little, and RPBE has no dispersion, so it binds large fragments too weakly. A star marks what is adsorbed. Each fragment is alone in its cell on a clean face, where a film that grows is crowded and rough. Energies are electronic, with no zero-point energy unless they say so. The slab is W24Si60, with its lowest 48 atoms held, in a cell of 1.24 nm² by 22.5 Å, with a dipole correction. Its k-mesh is 2×2 shifted for structures and 3×3 for energies, which are extrapolated from a Gaussian smearing of 0.2 eV. Each energy had a search for lower electronic states. rev-vdW-DF2's also tested for a magnet, and the other methods have spin only where it found one. Free molecules and solids were relaxed in rev-vdW-DF2 too, in cells and meshes of their own, and each method has one cutoff for them and the slab. Atoms count as bonded within 1.22 times the sum of their covalent radii plus 0.1 Å, and hollows of different stacking aren't told apart. Wavenumbers are with the slab held still, so by the reduced mass the stretch of a bond to one of its atoms is too low, by up to about half where that atom is much the lighter.", "search": "The learned potential PET-MAD relaxed 112 starts, which were made by docking it at random sites. It then tried 64 changes to the lowest. Another learned potential relaxed 144 more starts. DFT relaxed 5 of the proposed structures.", "known_errors": ["Against 9 binding energies of H, O and small molecules on Ru, Rh and Ir, derived from measurements, the mean absolute error was 0.33 eV (29% of the mean size) in rev-vdW-DF2, 0.49 (43%) in r²SCAN+rVV10, 0.33 (29%) in optB88-vdW and 0.29 (25%) in RPBE. In rev-vdW-DF2, all of them were too strong. RPBE's error is mostly that of NH₃ and two alkanes, which it binds too weakly or not at all. In rev-vdW-DF2, 7 differences between them of over 0.2 eV (0.61 on average) were 25% off, and 100% had the right sign. So rev-vdW-DF2 missed our pass mark (0.2 eV and 25%, with differences under 50% off and 85% right in sign). Trends between faces are barely tested. No measured case had a halogen, a precursor or a large ligand, or was on Mo or a compound.", "No measured case had B, Si, P, a bare cluster or a C–C scission, and the error in an energy of formation grows with each atom.", "A random 75 early fragments were searched again, about three times as hard and from another seed. In rev-vdW-DF2 that found a state over 0.1 eV lower (3% of a mean formation energy) in 6 of them, by at most 0.8 eV. The larger ones among them had had about 50 to 65 starts on PET-MAD, where later ones have 112."], "first_starts_that_became_something_else_on_PET-MAD": {"cyclo[CCCC]*": 1}, "formation_energy_eV": {"reaction": "4 CH4(g) → CCCC* + 8 H2(g)", "rev-vdW-DF2": 7.11, "r²SCAN+rVV10": 7.91, "optB88-vdW": 7.14, "RPBE": 8.44, "range": "1.33 eV, 17% of their mean size (0.80 eV without RPBE)", "signs": "agree"}, "formation_energy_per_atom_eV": {"rev-vdW-DF2": 1.78, "r²SCAN+rVV10": 1.98, "optB88-vdW": 1.79, "RPBE": 2.11}, "in_rev-vdW-DF2": {"bonded": "C to 2 Si and 1 W (×2); C to 1 Si and 1 W (×2)", "bonds_to_the_slab_Å": {"C1–Si(s)": [1.89, 2.0], "C1–W(s)": [2.26], "C2–Si(s)": [1.87], "C2–W(s)": [2.25], "C3–Si(s)": [1.93], "C3–W(s)": [2.25], "C4–Si(s)": [1.93, 1.94], "C4–W(s)": [2.27]}, "own_bonds_Å": {"C1–C2": 1.46, "C2–C3": 1.45, "C3–C4": 1.47}, "bader_charge_e": -4.29, "bader_charges_e": {"C1": -1.39, "C2": -0.8, "C3": -0.73, "C4": -1.37}, "work_function_eV": {"clean": 4.63, "with_it": 4.62}, "d_band_centre_of_the_bonded_atoms_when_clean_eV": -0.31, "largest_move_of_a_slab_atom_Å": 0.51, "wavenumbers_cm-1": "381 443 449 477 560 610 671 727 845 1024 1078 1173", "poses_and_their_eV_above_it_on_the_structures_mesh": [["C to 2 Si and 1 W (×2); C to 1 Si and 1 W (×2)", 0.0], ["C to 2 Si and 1 W; C to 1 Si and 1 W (×2); C to 3 Si", 0.04], ["C to 2 Si and 1 W; C to 1 W; C to 1 Si; C to 2 Si", 0.3]], "structure_Å": "C1 0.00 0.00 0.09; C2 0.98 1.00 0.52; C3 2.28 0.46 0.88; C4 2.39 -1.00 0.77; Si(s) -0.67 0.72 -1.66; W(s) 1.82 -0.11 -1.24; Si(s) 0.67 -1.76 0.31; Si(s) 0.85 2.63 -0.38; Si(s) 3.89 1.20 0.12; Si(s) 4.09 -1.21 -0.12"}, "run_times": ["a search for a fragment's poses with the learned potential PET-MAD (88 atoms): 514 s on 16 vCPUs (Intel Xeon).", "relaxations with a learned potential, and not DFT (88 atoms): 7 s on one shared H100.", "rev-vdW-DF2 relaxation of a slab, 6 runs (84 to 88 atoms): 26 to 266 s each on 16 vCPUs (AMD EPYC, Intel Xeon).", "rev-vdW-DF2 single point on a slab, with a search for lower electronic states, 4 runs (84 to 88 atoms): 18 to 388 s each on 16 vCPUs (AMD EPYC, Intel Xeon).", "r²SCAN+rVV10 single point on a slab, with a search for lower electronic states, 2 runs (84 to 88 atoms): 68 to 245 s each on 16 vCPUs (AMD EPYC, Intel Xeon).", "optB88-vdW single point on a slab, with a search for lower electronic states, 2 runs (84 to 88 atoms): 23 to 38 s each on 16 vCPUs (AMD EPYC).", "RPBE single point on a slab, with a search for lower electronic states, 2 runs (84 to 88 atoms): 18 to 25 s each on 16 vCPUs (AMD EPYC).", "rev-vdW-DF2 force constants of an adsorbate by finite differences in the DFT code (88 atoms): 378 s on 16 vCPUs (Intel Xeon)."]}